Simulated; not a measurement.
{"formula": "BaSr7Cu4Co4O24", "space_group": "Cm", "property": "orbital make-up of the electronic states", "method": {"name": "r²SCAN+U (U = 2.3 eV on Co), with Löwdin's projections of the states", "program": "our DFT code", "known_error": "In our tests on eleven compounds of Cr to Ni, VASP's U, which acts on other orbitals than our DFT code's, gave the d states 1 to 9 points more of the valence edge, in one made the lowest empty state another band's, and moved the d states' centre up by up to 0.4 eV and the anion's p down by up to 0.6 in the five where those were compared, while another choice of orbitals often changes a share by 10 to 60% of itself."}, "notes": ["Our DFT code projects the states on free atoms' orbitals, made orthogonal by Löwdin's method, and our own script averages over energy, so counts and shares are approximate.", "A shell's centre is the mean energy of the middle 80% of its filled states, over all its element's atoms, and its marks are the means around their 10% and 90% points. Its count includes its share of the bonds, so a formally empty shell has one too.", "What a shell has below the lowest energy that is counted, as in the 2s bands of N, O and F, is left out, so its count can be short.", "Energies are from the Fermi level, and states are counted down to −12 eV, or −17 for Ba 5p. A shell may have gaps between its marks, so its centre is a mean and needn't be a level. Weight in a distant band can pull a mark far out, and the centre too.", "The U lowers the filled states of the shell that it acts on and raises the empty ones, so these figures depend on its size.", "Densities of states are of both spins, and are converged to about 5%, except beside narrow peaks and in dips. Those at the Fermi level are averaged over about 0.1 eV, so beside a steep edge they take in its tail.", "The rest of the states lies in shells that aren't named, such as most elements' outer s, or in no orbital, as between the atoms. Most metals' empty p shells aren't projected on, so their neighbours' counts and shares take in part of that weight.", "The empty d shells of Ba and Sr are projected on for the shares, and not for the counts.", "The d shells of Ba and Sr are wide enough to take in part of the neighbours' states, so their weight at the Fermi level can be too high.", "These states are calculated without spin–orbit coupling, which would split Ba 5p.", "The remaining notes are on the crystal's structure and ground state.", "r²SCAN+U can choose the wrong magnetic order, or give one to a crystal that really has none.", "With a U, an order of the d orbitals can distort a crystal far more than it really does."], "caution": "The crystal's structure or ground state is in some doubt; see the notes after the results.", "structure": {"cell": {"a": 10.911, "b": 10.903, "c": 7.646, "beta": 90.01}, "sites": [["Ba", "2a", 0, 0, 0], ["Sr", "2a", 0.0008, 0, 0.502], ["Sr", "2a", 0.4962, 0, 0.0006], ["Sr", "2a", 0.4957, 0, 0.5025], ["Sr", "4b", 0.2484, 0.248, 0.5023], ["Sr", "4b", 0.2485, 0.2478, 0.0001], ["Cu", "2a", 0.2486, 0, 0.2518], ["Cu", "2a", 0.2489, 0, 0.7508], ["Cu", "4b", 0.4981, 0.2496, 0.7509], ["Co", "2a", 0.7469, 0, 0.2525], ["Co", "2a", 0.7468, 0, 0.7507], ["Co", "4b", 0.498, 0.2491, 0.2525], ["O", "2a", 0.25, 0, 0.5017], ["O", "2a", 0.2542, 0, 0.0009], ["O", "2a", 0.745, 0, 0.0014], ["O", "2a", 0.7462, 0, 0.5019], ["O", "4b", 0.1255, 0.1285, 0.745], ["O", "4b", 0.1246, 0.3762, 0.7511], ["O", "4b", 0.1252, 0.379, 0.2523], ["O", "4b", 0.1269, 0.1281, 0.2561], ["O", "4b", 0.3684, 0.3769, 0.2552], ["O", "4b", 0.3687, 0.3736, 0.7456], ["O", "4b", 0.3734, 0.1241, 0.2526], ["O", "4b", 0.3751, 0.1246, 0.7501], ["O", "4b", 0.498, 0.2463, 0.0118], ["O", "4b", 0.4979, 0.2491, 0.4916]], "relaxed_in": "r²SCAN+U (U = 2.3 eV on Co)", "starting_structure": "a calculated one from the Materials Project"}, "values": {"filled_shells": {"Ba 5p": {"electrons_per_atom": 5.9, "centre_eV": -9.86, "lower_mark_eV": -9.9, "upper_mark_eV": -7.3}, "Cu 3d": {"electrons_per_atom": 8.9, "centre_eV": -3.39, "lower_mark_eV": -5.2, "upper_mark_eV": -1.0}, "Co 3d": {"electrons_per_atom": 6.8, "centre_eV": -4.77, "lower_mark_eV": -6.6, "upper_mark_eV": -1.3}, "O 2p": {"electrons_per_atom": 5.0, "centre_eV": -2.26, "lower_mark_eV": -5.3, "upper_mark_eV": -0.5}}, "states_at_the_fermi_level_per_eV_per_atom": 0.47, "mean_states_per_eV_per_atom_in_ranges_from_the_fermi_level": {"−1.5 to 0 eV": 1.13, "−0.3 to 0 eV": 0.65, "0 to 0.3 eV": 0.33, "0 to 1.5 eV": 0.28}, "shares_at_the_fermi_level_percent": {"O 2p": 83, "Cu 3d": 8, "Co 3d": 5, "Sr 4d": 1, "the rest": 2}, "states_at_the_fermi_level_per_eV_per_atom_of_its_element": {"Ba 5d": 0.027, "Sr 4d": 0.026, "Cu 3d": 0.38, "Co 3d": 0.25, "O 2p": 0.65}}, "ground_state": {"method": "r²SCAN+U", "program": "our DFT code", "energy_above_hull_meV_per_atom": 118, "magnetic_order": "ferrimagnetic"}, "notes_on_the_results": {"notes": ["Within 1.5 eV of the Fermi level the density of states, per eV and atom and averaged over about 0.1 eV, is highest (1.48) at −0.95 eV. It stays above half of that from −1.98 to −0.23 eV, which reaches beyond those 1.5 eV. Within 1.5 eV of the Fermi level it is lowest (0.15) at +0.65 eV.", "The remaining notes are on the crystal's structure and ground state.", "The crystal's structure is within 0.1 Å of space group R3m.", "The crystal's relaxation began in space group R3m with 40 atoms in the primitive cell, and didn't keep that symmetry.", "The electrons with a U may settle in several states, and this is the lowest that a search found in this cell.", "The crystal comes out as a metal with its U, which suits insulators: a U favours moments, and an order of charges or orbitals that would open a gap can be missed."]}, "run_times": {"this_property": ["Our DFT code, r²SCAN+U single point with density of states, 2 runs (40 atoms, 5×5×5 k-mesh, 9×9×9 k-mesh for the density of states, spin-polarised): 16 to 20 min each on 16 vCPUs (AMD EPYC).", "Of these, the runs added for the analysis of the shells (methods run: r²SCAN+U) used 5.2 vCPU-hours.", "Of these, the runs added for the analysis of the Fermi level (methods run: r²SCAN+U) used 4.4 vCPU-hours.", "A calculation may also rest on runs that weren't added for it."]}}